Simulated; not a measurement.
{"material": "A free film of rutile (P4₂/mnm) SnO2 with (101) faces, 6 layers of cations thick, at its crystal's own lattice, with 1 × (3 O replaced by 2 N) on each face of the cell", "series": ["A free film of rutile (P4₂/mnm) SnO2 with (101) faces, 6 layers of cations thick, at its crystal's own lattice, with both faces ended alike. What changes is the ending."], "method": "Plane-wave PAW DFT in VASP 6.6.1, with static nuclei and a 600 eV cutoff, on a neutral periodic film of Sn12O18N4 with 14 Å of vacuum and a dipole correction. It was cut from the crystal's r²SCAN+rVV10 structure (indexed on a cell of 4.748, 4.748 and 3.201 Å at 90.0°, 90.0° and 90.0°), with a face of 4.748 × 5.726 Å at 90.0°. Energies are on a 2×3 k-mesh that is shifted off Γ. Levels are on a 4×4 one with Γ, which can miss a band's edge, and so are HSE06's energies, as differences from r²SCAN+rVV10's. One-shot HSE06 is HSE06's energy and levels on r²SCAN+rVV10's orbitals, without self-consistency. There is no vibrational energy, substrate or electrode. The learned potential PET-MAD, with an electrostatic term of ours, relaxed 589 arrangements of a face on 1 cut of the crystal, with the inside held, and then 48 whole films. With its steps, r²SCAN+rVV10 relaxed 6 structures, and this is the lowest that keeps the phase. The others ended +0.10, +0.20, +0.29, +0.38 and +0.39 eV from it. No larger cell was searched, and no other phase unless the film fell into it. Every atom was free, with no symmetry. The other functionals' values are single points on that structure and on its crystal's. By our own marks, a film keeps its phase if at most a twentieth of its middle layers' bonds break, as few are new, and as vectors they lie within 0.35 Å of the crystal's on average. A bond that moves by over 1.2 Å counts as broken.", "known_errors": ["We have no measured energy for this sort of ending.", "The crystals' ionisation energies in HSE06, one-shot or self-consistent, against 9 from photoemission on oxides and GaN: 7% off on average (our mark is 10%), and 3 are too large in size; the changes between them are 71% off (mark 50%), and 24 of 27 go the right way. This missed our marks.", "A search with twice the effort, from another seed, found a lower form, by over 0.02 J/m², in 3 of 34 films with an ending or moved ions that keep their phase. The largest gain was 0.09 J/m², or 8% of their mean surface energy.", "The records give the forms so found, but a film with no such start may have missed as much.", "In PBEsol, Quantum ESPRESSO's energies for each area differ from VASP's by 1.1% on average, in 82 of our bare films.", "On average over the 16 of our bare SnO2 films that had both, one-shot HSE06 differs from self-consistent HSE06 by 1.1% in the energy for each area, +0.05 eV (+0.6%) in the ionisation energy and +0.01 eV (+0.5%) in the gap."], "thickness_at_the_crystal's_density_nm": 1.59, "r²SCAN+rVV10_phase": "Of the 36 bonds that its middle has as cut, it has broken 0, and it has made 0 new. As vectors they lie 0.06 Å from the crystal's. The coordination there is 6.0. So it keeps its phase.", "energies": {"about": "The film's energy over that of its crystal and the gases, for the area of its two faces, so it's their mean. The cell takes up 4 NH3 and gives off 6 H2O, as free molecules at 0 K.", "surface_energy_J_per_m2": {"r²SCAN+rVV10": 4.467, "r²SCAN": 4.239, "PBEsol": 3.626, "LDA": 4.054, "one-shot HSE06": 3.9, "spread_as_percent_of_the_main_value": 19}, "the_compound's_usual_phase": "rutile (P4₂/mnm)", "the_film's_energy_over_that_phase's_crystal_and_the_gases_meV_per_cation": {"r²SCAN+rVV10": 1263.2, "r²SCAN": 1198.7, "PBEsol": 1025.5, "LDA": 1146.6, "one-shot HSE06": 1102.9}, "coverage": "3.68 × (3 O replaced by 2 N) per nm²", "energy_of_the_change_from_the_bare_film_eV": {"for": "each (3 O replaced by 2 N)", "r²SCAN+rVV10": 4.301, "r²SCAN": 4.269, "PBEsol": 3.511, "LDA": 3.824, "one-shot HSE06": 3.834, "methods_agree_on_the_sign": "yes"}}, "r²SCAN+rVV10_stress": {"about": "The film's stress beyond its crystal's, as the mean of its two faces. It's positive where a face would shrink, and x is along the cell's first axis.", "surface_stress_N_per_m": {"xx": -5.46, "yy": 1.87, "xy": 0.69}}, "levels_eV": {"the_top's_vacuum_over_the_bottom's": {"r²SCAN+rVV10": 0.0, "r²SCAN": 0.0, "PBEsol": 0.0, "LDA": 0.0}, "about_the_edges": "Against the vacuum beside each face. The film's own edges are its last filled and first empty levels, wherever in the film they lie. The crystal's edges are those of the bulk, placed by the mean potential at the middle layers' cations, so they leave out surface states and confinement.", "the_film's_own_edges": {"r²SCAN+rVV10": {"top": {"ionisation_energy": 6.8, "electron_affinity": 5.54}, "bottom": {"ionisation_energy": 6.8, "electron_affinity": 5.54}, "gap": 1.26}, "one-shot HSE06": {"top": {"ionisation_energy": 7.41, "electron_affinity": 5.36}, "bottom": {"ionisation_energy": 7.41, "electron_affinity": 5.36}, "gap": 2.06}}, "the_crystal's_edges": {"r²SCAN+rVV10": {"top": {"ionisation_energy": 7.14, "electron_affinity": 5.37}, "bottom": {"ionisation_energy": 7.14, "electron_affinity": 5.37}, "gap": 1.78}, "one-shot HSE06": {"top": {"ionisation_energy": 8.02, "electron_affinity": 5.15}, "bottom": {"ionisation_energy": 8.02, "electron_affinity": 5.15}, "gap": 2.87}}, "change_in_the_crystal's_ionisation_energy_from_the_bare_film_as_the_faces'_mean": {"r²SCAN+rVV10": -0.65, "one-shot HSE06": -0.64, "methods_agree_on_the_sign": "yes"}}, "r²SCAN+rVV10_structure": {"about": "Coordinations are Hoppe's effective ones, with their weighted bond lengths. An anion's charge is Bader's, with its hydrogens'. A face's anions are those down to 1.2 Å under its outer layer of cations.", "space_group_within_0.05_A": "P-1", "its_cut_leaves_two_like_faces": true, "the_crystal": {"coordination": 6.0, "bond_A": 2.061, "bader_charge_e": 2.6, "anions": ["4 O on 3 cations at 2.06 Å, -1.30 e"]}, "layers_of_cations_from_the_top": {"coordination": [4.3, 5.9, 6.0, 6.0, 5.9, 4.3], "bond_A": [2.058, 2.092, 2.061, 2.061, 2.092, 2.058], "bader_charge_e": [2.23, 2.45, 2.6, 2.6, 2.45, 2.23]}, "spacings_between_them_A": [2.206, 2.669, 2.649, 2.669, 2.207], "their_changes_from_the_crystal's_percent": [-16.9, 0.6, -0.2, 0.6, -16.9], "each_face's_anions_and_any_foreign_ones_inside": {"top": ["1 N on 4 cations at 2.18 Å, -1.47 e", "2 O on 2 cations at 2.04 Å, -1.19 e", "1 O on 3 cations at 2.11 Å, -1.28 e"], "bottom": ["1 N on 4 cations at 2.18 Å, -1.47 e", "2 O on 2 cations at 2.04 Å, -1.19 e", "1 O on 3 cations at 2.11 Å, -1.28 e"], "inside": ["2 N on 4 cations at 2.08 Å, -1.60 e"]}, "cell_A": [[4.748, 0.0, 0.0], [0.0, 5.726, 0.0], [0.0, 0.0, 29.1]], "fractional_positions": {"O": "0.2709 0.6106 0.7597; 0.6858 0.2652 0.7062; 0.8290 0.7528 0.7020; 0.6887 0.0210 0.6095; 0.8076 0.5218 0.6093; 0.3012 0.2839 0.5750; 0.1875 0.7965 0.5717; 0.6903 0.7078 0.5188; 0.8049 0.2110 0.5175; 0.1941 0.4760 0.4825; 0.3087 0.9792 0.4812; 0.8115 0.8905 0.4283; 0.6977 0.4031 0.4250; 0.1913 0.1652 0.3907; 0.3103 0.6660 0.3905; 0.1699 0.9342 0.2980; 0.3132 0.4218 0.2938; 0.7281 0.0763 0.2403", "Sn": "0.0515 0.4165 0.7133; 0.4354 0.8343 0.7129; 0.5100 0.3153 0.6389; 0.0016 0.8291 0.6356; 0.0014 0.4984 0.5462; 0.4967 0.0031 0.5448; 0.5022 0.6839 0.4552; 0.9976 0.1886 0.4538; 0.9974 0.8579 0.3644; 0.4890 0.3717 0.3611; 0.5635 0.8526 0.2871; 0.9474 0.2705 0.2867", "N": "0.2203 0.0952 0.6768; 0.2874 0.5954 0.6639; 0.7115 0.0915 0.3361; 0.7787 0.5918 0.3232"}}, "run_times": ["a crystal's r²SCAN+rVV10 relaxation in VASP, with steps from PET-MAD (6 atoms): 398 s on 16 vCPUs (AMD EPYC).", "a search of the faces with the learned potential PET-MAD, 5 runs (34 to 36 atoms): 114 to 397 s each on 16 vCPUs (AMD EPYC, Intel Xeon).", "a film's r²SCAN+rVV10 relaxation in VASP, with steps from PET-MAD, 8 runs (34 to 36 atoms): 781 to 2,232 s each on 16 vCPUs (AMD EPYC, Intel Xeon).", "relaxations with the learned potential PET-MAD, 2 runs (34 to 36 atoms): 24 to 35 s each on 8 vCPUs (AMD EPYC).", "a film's single points in VASP, in r²SCAN+rVV10, r²SCAN, PBEsol and the LDA, with Bader's charges by critic2, 2 runs (34 to 36 atoms): 1,234 to 1,419 s each on 16 vCPUs (AMD EPYC, Intel Xeon).", "a film's one-shot HSE06 single point in VASP, after one in r²SCAN+rVV10, 2 runs (34 to 36 atoms): 1,550 to 1,793 s each on 16 vCPUs (Intel Xeon).", "a crystal's single points in VASP, in r²SCAN+rVV10, r²SCAN, PBEsol and the LDA, with Bader's charges by critic2 (6 atoms): 233 s on 8 vCPUs (AMD EPYC).", "a crystal's one-shot HSE06 single point in VASP, after one in r²SCAN+rVV10, 2 runs (6 atoms): 336 to 343 s each on 16 vCPUs (AMD EPYC).", "a crystal's single points in VASP, in r²SCAN+rVV10, r²SCAN, PBEsol and the LDA, with Bader's charges by critic2 (6 atoms): 265 s on 16 vCPUs (Intel Xeon).", "a molecule's r²SCAN+rVV10 relaxation in VASP, and its single points in the other functionals, 2 runs (3 to 4 atoms): 344 to 457 s each on 16 vCPUs (AMD EPYC, Intel Xeon)."]}